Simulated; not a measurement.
{"formula": "ScRhIrAl", "space_group": "F-43m", "property": "orbital make-up of the electronic states", "method": {"name": "r²SCAN, with Löwdin's projections of the states", "program": "our DFT code", "known_error": "In our tests on 61 crystals, our DFT code and VASP agreed within 0.05 eV on a centre and 1 point on a share nine times in ten, but another choice of orbitals often changes a share by 10 to 60% of itself, and typically moves a centre by 0.1 eV, or by 0.3 for an early metal's d and 0.7 for a metal's p."}, "notes": ["Our DFT code projects the states on free atoms' orbitals, made orthogonal by Löwdin's method, and our own script averages over energy, so counts and shares are approximate.", "A shell's centre is the mean energy of the middle 80% of its filled states, over all its element's atoms, and its marks are the means around their 10% and 90% points. Its count includes its share of the bonds, so a formally empty shell has one too.", "Energies are from the Fermi level, and states are counted down to −12 eV, or −17 for Sc 3d and Al 3p. A shell may have gaps between its marks, so its centre is a mean and needn't be a level. Weight in a distant band can pull a mark far out, and the centre too.", "Densities of states are of both spins, and are converged to about 5%, except beside narrow peaks and in dips. Those at the Fermi level are averaged over about 0.1 eV, so beside a steep edge they take in its tail.", "The rest of the states lies in shells that aren't named, such as most elements' outer s, or in no orbital, as between the atoms. Most metals' empty p shells aren't projected on, so their neighbours' counts and shares take in part of that weight.", "The d shell of Sc is wide enough to take in part of the neighbours' states, so its weight in the filled states and at the Fermi level can be too high.", "These states are calculated without spin–orbit coupling, which would split Ir 5d."], "values": {"filled_shells": {"Sc 3d": {"electrons_per_atom": 1.9, "centre_eV": -3.22, "lower_mark_eV": -5.9, "upper_mark_eV": -0.9}, "Rh 4d": {"electrons_per_atom": 8.4, "centre_eV": -3.15, "lower_mark_eV": -5.0, "upper_mark_eV": -1.8}, "Ir 5d": {"electrons_per_atom": 8.1, "centre_eV": -3.28, "lower_mark_eV": -5.0, "upper_mark_eV": -1.8}, "Al 3p": {"electrons_per_atom": 2.2, "centre_eV": -3.97, "lower_mark_eV": -6.1, "upper_mark_eV": -1.1}}, "states_at_the_fermi_level_per_eV_per_atom": 0.09, "mean_states_per_eV_per_atom_in_ranges_from_the_fermi_level": {"−1.5 to 0 eV": 0.32, "−0.3 to 0 eV": 0.063, "0 to 0.3 eV": 0.22, "0 to 1.5 eV": 0.47}, "shares_at_the_fermi_level_percent": {"Rh 4d": 27, "Sc 3d": 25, "Ir 5d": 24, "Al 3p": 16, "the rest": 9}, "states_at_the_fermi_level_per_eV_per_atom_of_its_element": {"Sc 3d": 0.089, "Rh 4d": 0.098, "Ir 5d": 0.085, "Al 3p": 0.056}}, "structure": {"cell": {"a": 6.194}, "sites": [["Sc", "4a", 0, 0, 0], ["Rh", "4c", 0.25, 0.25, 0.25], ["Ir", "4d", 0.75, 0.75, 0.75], ["Al", "4b", 0.5, 0.5, 0.5]], "relaxed_in": "r²SCAN", "starting_structure": "a calculated one from the Alexandria database"}, "ground_state": {"method": "r²SCAN", "program": "our DFT code", "energy_above_hull_meV_per_atom": 13, "magnetic_order": "none"}, "notes_on_the_results": {"notes": ["Within 1.5 eV of the Fermi level the density of states, per eV and atom and averaged over about 0.1 eV, is highest (0.72) at +0.45 eV. Within 1.5 eV of the Fermi level it is lowest (0.060) at −0.20 eV."]}, "run_times": {"this_property": ["Our DFT code, r²SCAN single point with density of states (4 atoms, 10×10×10 k-mesh, 18×18×18 k-mesh for the density of states): 16 s on 4 vCPUs (AMD EPYC)."]}}